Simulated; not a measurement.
{"formula": "Ba2TiMoO6", "space_group": "I4/mmm", "property": "altermagnetism and spin splitting", "method": {"name": "r²SCAN+U (U = 1.4 eV on Ti and 2.7 eV on Mo)", "program": "dft", "known_error": "Its classing of a given order agreed with a second analysis for all 137 antiferromagnets in our tests, so it is as sure as the calculated order and structure."}, "notes": ["The remaining notes are on the crystal's structure and ground state.", "The gap in r²SCAN+U may be too narrow, but a U on Mo or W can also open a gap in a crystal that is really a metal.", "r²SCAN+U can choose the wrong magnetic order, or give one to a crystal that really has none.", "With a U, an order of the d orbitals can distort a crystal far more than it really does."], "structure": {"cell": {"a": 5.681, "c": 8.179}, "sites": [["Ba", "4d", 0, 0.5, 0.25], ["Ti", "2a", 0, 0, 0], ["Mo", "2b", 0, 0, 0.5], ["O", "4e", 0, 0, 0.241], ["O", "8h", 0.2487, 0.2487, 0]], "relaxed_in": "r²SCAN+U (U = 1.4 eV on Ti and 2.7 eV on Mo)", "starting_structure": "a calculated one from the Open Quantum Materials Database"}, "values": {"is_altermagnet": false, "largest_spin_moment_within_a_sphere_μB": 1.05}, "ground_state": {"method": "r²SCAN+U", "program": "dft", "energy_above_hull_meV_per_atom": 6, "magnetic_order": "antiferromagnetic"}, "notes_on_the_results": {"notes": ["In the calculated order, spins are parallel out to 5.68 Å, and opposed in all of the Mo–Mo pairs at 5.73 Å and in none at 8.03 Å. The real crystal's pattern can be another.", "It isn't an altermagnet, since a translation takes one spin's atoms to the other's, which makes the two spins' bands the same at every k-point. None of the orders that were searched is one.", "The remaining notes are on the crystal's structure and ground state.", "The crystal's relaxation began in space group Fm-3m with 10 atoms in the primitive cell, and didn't keep that symmetry."]}}